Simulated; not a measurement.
{"formula": "Sc4C2S", "space_group": "Cmcm", "property": "electric field gradients and quadrupole couplings", "method": {"name": "r²SCAN", "program": "dft", "known_error": "In our tests on 74 crystals, none a known magnet or with a U, 83 quadrupole couplings lay typically 10% from the measured ones, but small ones can be far off, and in four salts with nearly degenerate d orbitals Fe's Mössbauer splittings were mostly 1.6 to 3 times too large."}, "notes": ["The gradients are for atoms at rest. Vzz is the tensor's principal value of largest size. A coupling is the size of eQVzz/h, for the isotope's tabulated quadrupole moment Q (Stone, IAEA, INDC(NDS)-0833, 2021). A site's number counts its element's sites in the structure's order.", "The gradients are those of the magnetic state, whose order, uneven filling of the orbitals or slight distortion can give a site a gradient or an asymmetry that the structure's symmetry forbids. Where it makes a site's atoms differ, the largest is given. An NQR line leaves out the hyperfine field of that order, which would split it."], "caution": "Some of these results are doubtful; see the notes after them.", "structure": {"cell": {"a": 3.409, "b": 11.19, "c": 11.389}, "sites": [["Sc", "4a", 0, 0, 0], ["Sc", "4c", 0, 0.4351, 0.25], ["Sc", "8f", 0, 0.2602, 0.608], ["C", "8f", 0, 0.366, 0.0623], ["S", "4c", 0, 0.1089, 0.25]], "relaxed_in": "r²SCAN", "starting_structure": "a calculated one from the Alexandria database"}, "values": {"sites": {"Sc1": {"Vzz_1e21_V_per_m2": 11.1, "asymmetry": 0.1, "Vzz_axis": "at 90° to its shortest bond (to C)", "isotope": "45Sc", "quadrupole_coupling_size_MHz": 59.1, "highest_NQR_line_MHz": 12.7}, "Sc2": {"Vzz_1e21_V_per_m2": -6.81, "asymmetry": 0.14, "Vzz_axis": "along c", "isotope": "45Sc", "quadrupole_coupling_size_MHz": 36.2, "highest_NQR_line_MHz": 7.75}, "Sc3": {"Vzz_1e21_V_per_m2": 2.57, "asymmetry": 0.34, "Vzz_axis": "at 56° to its shortest bond (to C)", "isotope": "45Sc", "quadrupole_coupling_size_MHz": 13.7, "highest_NQR_line_MHz": 2.9}, "C": {"Vzz_1e21_V_per_m2": 0.38, "asymmetry": 0.31}, "S": {"Vzz_1e21_V_per_m2": -2.98, "asymmetry": 0.67, "isotope": "33S", "quadrupole_coupling_size_MHz": 5.0, "highest_NQR_line_MHz": 2.68}}}, "ground_state": {"method": "r²SCAN", "program": "dft", "energy_above_hull_meV_per_atom": 52, "magnetic_order": "antiferromagnetic"}, "notes_on_the_results": {"notes": ["At C and S, a coarser mesh of k-points may change the gradient by up to a quarter, or by 0.04 × 10²¹ V/m² where it is small.", "The remaining notes are on the crystal's structure and ground state.", "Only some starts reach its moments, and DFT often gives such a metal moments that the real one lacks, so this one's may not be real."]}, "run_times": {"this_property": ["r²SCAN single point with electric field gradients, 2 runs (28 atoms, spin-polarised): 55 s (126 k-points) and 1.9 min (264 k-points) on 16 vCPUs (AMD EPYC)."]}}